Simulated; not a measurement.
{"step": "Mo((CH3)3CN)2(C2H5)Cl* → Mo((CH3)3CN)2Cl* + C2H5*", "face": "Mo(110)", "about": "Part of a network of reactions for the thermal atomic layer deposition of Mo on itself. The slab was cut from the crystal at rev-vdW-DF2's lattice (a = 3.149 Å), and is 6.7 Å thick, with its lowest 50% of atoms held. In rev-vdW-DF2's tests of this slab with Cl, CO and an adatom, a finer k-mesh than the energies' moved an energy of adsorption by up to 0.03 eV (1.5%), a wider cell (where the site was the same) by 0.02 eV (0.8%), and more held layers by 0.02 eV (0.9%), where the percentages are of those energies' mean size. ", "method": "Plane-wave PAW DFT in our DFT code. rev-vdW-DF2 made the structures and vibrations, from starts that learned potentials proposed, and r²SCAN+rVV10, optB88-vdW and RPBE are single points on those structures. optB88-vdW is close kin to rev-vdW-DF2, so their agreement shows little, and RPBE has no dispersion, so it binds large fragments too weakly. A star marks what is adsorbed. Each fragment is alone in its cell on a clean face, where a film that grows is crowded and rough. Energies are electronic, with no zero-point energy unless they say so. The slab is Mo100, with its lowest 50 atoms held, in a cell of 1.75 nm² by 25 Å, with a dipole correction. Its k-mesh is 2×2 shifted for structures and 3×3 for energies, which are extrapolated from a Gaussian smearing of 0.2 eV. Each energy had a search for lower electronic states. rev-vdW-DF2's also tested for a magnet, and the other methods have spin only where it found one. Wavenumbers are with the slab held still, so by the reduced mass the stretch of a bond to one of its atoms is too low, by up to about half where that atom is much the lighter. Reactants and products are each at their lowest found, and apart, from runs that aren't among those timed here. Atoms count as bonded within 1.22 times the sum of their covalent radii plus 0.1 Å, and hollows of different stacking aren't told apart.", "search": "The learned potential PET-MAD began 18 scans and 40 guesses with the bonds half made, and refined the lowest, which it also tried at 24 other places. Another learned potential climbed from 32 copies of the lowest tops. DFT tried 3 of the lowest paths, and a lower one may exist. Moves between sites and conformers are taken to be faster than the step. One calculator jumped between all these structures, which is the likely cause of any warning on its trajectory's energy.", "known_errors": ["Against 15 barriers of small molecules on Ru, Rh, Ir and NiAl, derived from measurements (three are those of functionals that match molecular beams, one of them RPBE), the mean absolute error was 0.41 eV (46% of the mean size) in rev-vdW-DF2, 0.50 (55%) in r²SCAN+rVV10, 0.35 (39%) in optB88-vdW and 0.16 (18%) in RPBE. On average rev-vdW-DF2 put the 7 from the gas 0.56 eV (77%) too low, the 5 splittings on the surface 0.29 eV (31%) too low and the 3 recombinations 0.28 eV (22%) too high. In rev-vdW-DF2, 29 differences between them of over 0.2 eV (0.87 on average) were 58% off, and 86% had the right sign. So rev-vdW-DF2 missed our pass mark (0.2 eV and 25%, with differences under 50% off and 85% right in sign). RPBE met it. Trends between faces are barely tested. No measured case had a halogen, a precursor or a large ligand, or was on Mo or a silicide.", "In all 26 whole reactions that were checked against tabulated enthalpies (of metal halides, carbonyls and RuO₄), all four methods put the way from the gaseous precursor to the film too far uphill, by a mean 1.6 to 1.9 eV a molecule (47% to 57% of the mean size). Their spread doesn't show this error, and how it's shared among the steps is unknown.", "A random 162 steps were searched again on PET-MAD alone, about three times as hard and from another seed. In rev-vdW-DF2 its top was over 0.1 eV lower (about 14% of a typical barrier) in 24, and that much higher in 11. Only 10 of the lower ones were converged saddles that lead to the products, and those were at most 0.5 eV lower.", "As a test of the program alone, VASP made r²SCAN+rVV10 single points on the same structures for 1099 steps of smaller fragments without spin. Its barriers differed from our DFT code's by a mean 0.004 eV (0.6% of their mean size), and by at most 0.03."], "outcome": "The top is a saddle that was converged on DFT's forces, with a negative curvature along its mode. DFT relaxations from its two sides gave the structures before and after it. Those could stop at 0.05 eV/Å, so either may be a shelf and no true minimum.", "top_above_the_reactants_eV": {"rev-vdW-DF2": 0.17, "r²SCAN+rVV10": 0.18, "optB88-vdW": 0.25, "RPBE": 0.33, "range": "0.16 eV, 69% of their mean size (0.08 eV without RPBE)"}, "reaction_energy_eV": {"rev-vdW-DF2": -0.48, "r²SCAN+rVV10": -0.55, "optB88-vdW": -0.3, "RPBE": -0.3, "range": "0.25 eV, 61% of their mean size (0.25 eV without RPBE)", "signs": "agree"}, "rates": {"about": "By transition-state theory, at kT/h over the highest in free energy of the top and the two sides, with no tunnelling, diffusion or count of equivalent paths. Where two fragments meet, a constant is per site, and is to be multiplied by both coverages. The adsorbate's atoms vibrate harmonically on a rigid slab, with imaginary modes and those under 50 cm⁻¹ raised to that, which understates the entropy of what is loosely bound.", "°C": [200, 300, 400], "forward": {"rev-vdW-DF2_zero_point_change_to_the_top_eV": -0.07, "rev-vdW-DF2_prefactor_over_the_top_at_300_°C_per_s": "2.4e+12", "log10_rate_constant_per_s": {"rev-vdW-DF2": [11.3, 11.5, 11.7], "r²SCAN+rVV10": [11.2, 11.4, 11.6], "optB88-vdW": [10.5, 10.8, 11.1], "RPBE": [9.6, 10.1, 10.4], "range": [1.7, 1.4, 1.3], "range_without_RPBE": [0.8, 0.7, 0.6]}}, "backward": {"rev-vdW-DF2_zero_point_change_to_the_top_eV": 0.0, "rev-vdW-DF2_prefactor_over_the_top_at_300_°C_per_s": "3.7e+12", "log10_rate_constant_per_s": {"rev-vdW-DF2": [5.7, 6.9, 7.8], "r²SCAN+rVV10": [4.8, 6.2, 7.1], "optB88-vdW": [6.7, 7.7, 8.5], "RPBE": [5.8, 7.0, 7.9], "range": [1.9, 1.5, 1.4], "range_without_RPBE": [1.9, 1.5, 1.4]}}}, "in_rev-vdW-DF2": {"apart": {"Mo((CH3)3CN)2(C2H5)Cl*": "Mo to 3 Mo; H to 1 Mo; N to 1 Mo (×2); Cl to 3 Mo", "Mo((CH3)3CN)2Cl*": "Mo to 4 Mo; N to 1 Mo; N to 2 Mo; Cl to 2 Mo", "C2H5*": "C to 3 Mo; H to 1 Mo (×3); C to 1 Mo"}, "along_the_path": {"before": {"eV_against_the_top_on_the_structures_mesh": -0.08, "parting_Mo1–C2_Å": 2.7, "bonded": "Mo to 4 Mo; C to 2 Mo; H to 1 Mo; N to 1 Mo (×2); Cl to 1 Mo"}, "top": {"eV_against_the_top_on_the_structures_mesh": 0.0, "parting_Mo1–C2_Å": 3.06, "bonded": "Mo to 4 Mo; C to 3 Mo; H to 1 Mo (×2); C to 1 Mo; N to 1 Mo (×2); Cl to 1 Mo"}, "after": {"eV_against_the_top_on_the_structures_mesh": -0.17, "parting_Mo1–C2_Å": 3.41, "bonded": "Mo to 4 Mo; C to 3 Mo; H to 1 Mo (×2); C to 1 Mo; N to 1 Mo (×2); Cl to 1 Mo"}}, "at_the_top": {"bonds_to_the_slab_Å": {"Mo1–Mo(s)": [2.62, 2.74, 2.76, 3.19], "C2–Mo(s)": [2.39, 2.44, 2.64], "H3–Mo(s)": [2.11], "C5–Mo(s)": [2.67], "H7–Mo(s)": [2.08], "N22–Mo(s)": [1.99], "N36–Mo(s)": [1.99], "Cl37–Mo(s)": [2.64]}, "own_bonds_Å": {"Mo1–H4": 2.14, "C2–C5": 1.54, "C9–C13": 1.53, "C13–C14": 1.54, "C13–C18": 1.54, "Mo1–N22": 1.97, "C13–N22": 1.47, "C23–C27": 1.53, "C27–C28": 1.54, "C27–C32": 1.53, "Mo1–N36": 1.93, "C27–N36": 1.47, "Mo1–Cl37": 2.45}, "bader_charge_e": -1.68, "bader_charges_e": {"Mo1": 1.07, "C2": -0.4, "C5": -0.03, "C9": -0.02, "C13": 0.36, "C14": 0.02, "C18": 0.01, "N22": -1.13, "C23": 0.02, "C27": 0.36, "C28": 0.01, "C32": 0.0, "N36": -1.1, "Cl37": -0.63}, "work_function_eV": {"clean": 4.84, "with_it": 3.74}, "d_band_centre_of_the_bonded_atoms_when_clean_eV": -0.2, "largest_move_of_a_slab_atom_Å": 0.24, "wavenumbers_cm-1": "130i 52 59 66 73 92 92 101 119 125 131 135 170 178 196 201 208 218 226 236 253 262 266 271 273 287 313 316 320 327 364 366 382 386 469 487 493 504 514 569 634 770 774 875 876 892 896 900 906 914 938 962 976 979 980 998 1002 1004 1141 1146 1159 1179 1181 1185 1189 1197 1274 1295 1308 1320 1330 1333 1351 1357 1379 1384 1397 1402 1405 1413 1422 1430 1432 1438 1446 1448 1454 1510 2504 2550 2560 2719 2756 2786 2881 2921 2932 2935 2952 2952 2959 2971 2995 2997 2998 3004 3004 3008 3014 3025 3029", "structure_Å": "Mo1 0.00 0.00 2.18; C2 -1.31 -2.74 1.86; H3 -0.51 -3.53 2.07; H4 -0.87 -1.93 2.52; C5 -2.58 -3.16 2.62; H6 -2.34 -3.81 3.48; H7 -3.36 -3.79 2.07; H8 -3.13 -2.28 2.97; C9 2.55 -3.33 3.05; H10 1.65 -3.91 2.80; H11 3.06 -3.83 3.89; H12 3.28 -3.38 2.20; C13 2.22 -1.87 3.37; C14 3.52 -1.10 3.63; H15 4.18 -1.15 2.74; H16 4.07 -1.52 4.48; H17 3.32 -0.03 3.82; C18 1.32 -1.84 4.62; H19 1.86 -2.23 5.49; H20 1.00 -0.82 4.85; H21 0.42 -2.46 4.46; N22 1.52 -1.25 2.23; C23 2.46 3.29 3.15; H24 3.23 2.51 3.03; H25 2.54 3.99 2.29; H26 2.71 3.89 4.04; C27 1.06 2.69 3.27; C28 0.94 1.96 4.62; H29 1.04 2.67 5.45; H30 -0.05 1.48 4.71; H31 1.73 1.20 4.72; C32 0.01 3.80 3.21; H33 -1.01 3.40 3.23; H34 0.15 4.42 2.29; H35 0.13 4.51 4.05; N36 0.79 1.76 2.16; Cl37 -2.24 0.84 2.71; Mo(s) -1.15 -1.19 -0.01; Mo(s) -2.05 1.35 0.13; Mo(s) 1.59 -1.16 0.24; Mo(s) 0.74 1.53 0.19; Mo(s) -2.96 -3.70 0.03; Mo(s) -0.20 -3.74 -0.01"}}, "notes": ["Whatever has over nine atoms other than H is in a wider cell than the rest. Each energy is taken against its own cell's clean slab."], "run_times": ["a search for a fragment's poses with the learned potential PET-MAD (137 atoms): 1,345 s on 16 vCPUs (Intel Xeon).", "a search for a step's saddles with the learned potential PET-MAD (137 atoms): 3,404 s on 16 vCPUs (AMD EPYC).", "rev-vdW-DF2 search for a saddle and its ends in our DFT code, with the learned potential PET-MAD choosing the steps (137 atoms): 4,862 s on 16 vCPUs (Intel Xeon).", "rev-vdW-DF2 relaxation of a slab in our DFT code (100 atoms): 112 s on 16 vCPUs (AMD EPYC).", "rev-vdW-DF2 single point on a slab in our DFT code, with a search for lower electronic states, 2 runs (100 atoms): 64 to 610 s each on 16 vCPUs (AMD EPYC).", "r²SCAN+rVV10 single point on a slab in our DFT code, with a search for lower electronic states, 2 runs (100 to 137 atoms): 253 to 1,407 s each on 16 vCPUs (AMD EPYC, Intel Xeon).", "optB88-vdW single point on a slab in our DFT code, with a search for lower electronic states, 2 runs (100 to 137 atoms): 78 to 177 s each on 16 vCPUs (AMD EPYC, Intel Xeon).", "RPBE single point on a slab in our DFT code, with a search for lower electronic states, 2 runs (100 to 137 atoms): 63 to 84 s each on 16 vCPUs (AMD EPYC).", "searches for saddles and their ends with a learned potential, and not DFT (137 atoms): 25 s on one shared H100.", "a run of our DFT code that needed more memory (137 atoms): 468 s on 16 vCPUs (Intel Xeon).", "rev-vdW-DF2 single point on a slab in our DFT code, with a search for lower electronic states (137 atoms): 519 s on 32 vCPUs (Intel Xeon).", "rev-vdW-DF2 force constants of an adsorbate by finite differences in our DFT code, 7 runs (137 atoms): 1,004 to 2,731 s each on 16 vCPUs (AMD EPYC, Intel Xeon)."]}